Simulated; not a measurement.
{"formula": "CaMgCu2", "space_group": "Pnma", "property": "optical response and colour of a metal", "method": {"name": "r²SCAN", "program": "dft", "known_error": "In our tests on 21 metals, its reflectance near 633 nm missed the measured one by 4 percentage points in the median, but by 19 to 28 in copper, TiN and AuAl₂, and in an earlier test by 38 in VN."}, "notes": ["The spectrum is that of independent particles, without local fields or spin–orbit coupling. The free electrons' damping isn't calculated, but taken as 0.1 eV. The transitions between bands are smeared by 0.1 eV, and their lifetimes, which would smooth peaks and dips, are left out.", "A reflectance is a flat surface's at normal incidence, and the colour is that of its mirror reflection in daylight. They and ε are means over polarisations. The film is free-standing and has that mean ε, and the sunlight is AM1.5G. The sphere is far smaller than the wavelength, and a value for a range is a mean over photon energy.", "r²SCAN puts the filled d bands of Cu too high, so any transitions from them begin too low, in a true metal by some tenths of an eV.", "The lowest plasmon is taken as the first energy at which ε₁ rises through zero with an ε₂ under 2, or under 5 if that zero is sharp. The strongest peak of energy loss can lie far higher. Over 8 eV ε₁ often grazes zero, so the plasmon can be many eV wide, and another zero could have counted. Its energy hasn't been tested against measurement."], "values": {"unscreened_plasma_energy_of_free_electrons_eV": 4.29, "least_unscreened_plasma_energy_over_polarisations_eV": 2.84, "polarisation_of_plasmon_and_onset": "along b", "lowest_plasmon_eV": 11.2, "interband_onset_eV": null, "reflectance_percent": {"450 nm": 65, "550 nm": 76, "633 nm": 81, "650 nm": 81}, "permittivity_at_633_nm": {"ε1": -16, "ε2": 8.8}, "interband_ε2": {"0.5 eV": 122, "0.75 eV": 74, "1 eV": 54, "1.25 eV": 30, "1.5 eV": 18, "2 eV": 8.2, "3 eV": 5.0, "5 eV": 2.7}, "plasmonic_quality_−ε1/ε2_at_633_nm": 1.8, "colour_CIELAB": {"L*": 90, "a*": 0, "b*": 9, "C*": 9}, "sunlight_absorbed_by_an_opaque_piece_percent": 22, "daylight_through_a_10_nm_film_percent": 40, "width_of_hyperbolic_range_eV": 0.0, "absorption_of_a_small_sphere_in_water_um2_per_um3": {"400 to 700 nm": 28, "700 to 1350 nm": 2.5}, "mean_interband_ε2_from_800_to_2500_nm": 55}, "structure": {"cell": {"a": 7.161, "b": 4.3, "c": 9.996}, "sites": [["Ca", "4c", 0.1984, 0.25, 0.1765], ["Mg", "4c", 0.4546, 0.25, 0.8969], ["Cu", "4c", 0.0817, 0.25, 0.8804], ["Cu", "4c", 0.2934, 0.25, 0.4648]], "relaxed_in": "r²SCAN", "starting_structure": "a calculated one from the Alexandria database"}, "ground_state": {"method": "r²SCAN", "program": "dft", "energy_above_hull_meV_per_atom": 52, "magnetic_order": "none"}, "notes_on_the_results": {"notes": ["The free electrons' plasma energy is 4.29 eV (4.4 along a, 5.3 along b and 2.8 along c). The plasmon is given for light polarised along b, where the crystal conducts best. With the transitions between bands, the lowest plasmon lies at 11.20 eV, where that polarisation's ε₁ rises through zero and ε₂, with the free electrons' part, is 0.60.", "For light polarised along b, the ε₂ of the transitions between bands is already over 1 at 0.3 eV, the lowest energy that is looked at, so no onset is given. A clear window, in which it stays under 1 just above the plasmon, is looked for only where the plasmon lies under 5 eV.", "At 633 nm, by axis, ε is −17 + 6.0i along a, −17 + 8.8i along b and −14 + 12i along c. Depending on the polarisation, it reflects 86% along a, 82% along b and 74% along c, a contrast of 12 points.", "Between 0.5 and 5 eV, a small sphere of it in water absorbs with its most prominent peak at 4.59 eV, where its cross-section for each volume is 153 μm² per μm³ and ε is −2.6 + 2.3i for the polarisation that absorbs most. The sphere's plasmon needs ε₁ near −3.5 and a small ε₂."]}, "run_times": {"this_property": ["r²SCAN single point with independent-particle optics (16 atoms, 180 k-points, 45-point k-mesh for the optics, 229 bands, k·p interpolation between the k-points): 4.3 min on 4 vCPUs (Intel Xeon)."]}}